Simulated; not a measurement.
{"material": "amorphous C₈₆B₈H₆ at 3.199 g/cm³", "family": "covalent amorphous films", "design": {"base": "C", "second": "H", "second_percent": 6, "third": "B", "third_percent": 8, "fourth": null, "fourth_percent": 0, "packing": 98}, "nominal_atomic_percent": {"B": 8.0, "C": 86.0, "H": 6.0}, "method": "One cell of this glass, which learned potentials quenched from the melt and DFT then relaxed. One cell's values scatter about the glass's. Springs hindered gas molecules from forming while it was hot, and where there is Si they also hinder any O from bonding to C or H. The density is an input. So fast a quench leaves far more dangling bonds than a real film has, and the composition may really crystallise or unmix. VASP then calculated the cells in r²SCAN+rVV10 at one k-point, without spin. A cell counts as relaxed if no force is over 0.15 eV/Å. A learned potential proposes how the ions follow a strain or a field, and directions in which it slides are pinned. That can leave one cell's modulus a fifth too high. The moduli are Voigt's averages, an upper bound. Neighbours are counted within 0.4 Å of the sum of their covalent radii but not across four-membered rings, and their means are over the atoms other than hydrogen. The mean bond length averages each kind of bond's median, and leaves out bonds to hydrogen. The formation energy is from the elements' crystals and molecules, whose runs had their own cutoff and k-meshes, with no correction. The electrons' responses are plain r²SCAN's. The spectrum is of independent electrons on a finer mesh, with the empty bands raised by HSE06's shift. The index is at 633 nm, from ε∞ in a finite field, with that spectrum's dispersion. A defect's absorption can pull a cell's index below √ε∞.", "check_against_measurements": {"summary": "Against measurements on deposited films, at their measured densities, this method's mean error, and its root-mean-square error in a change, were: Young's modulus 15% high and 31% (9 cases, and 4 with no value); index 31% high and 76% (10 cases, and 7 with no value); dielectric constant κ 4% low and 23% (13 cases, and 1 with no value). Over amorphous materials of all sorts, they were 1% high and 2% for 50 bond lengths, and 1% high and 13% for 53 coordination numbers. The index did no better than predicting no change. No formation energy or thermal conductivity was compared.", "properties": {"Young's modulus": {"bar": "missed, with an error in a change of 31%, against a bar of 22% and 143% for predicting no change", "least_change_taken_as_resolved": "37%"}, "dielectric constant κ": {"bar": "missed, with an error in a change of 23%, against a bar of 15% and 40% for predicting no change", "least_change_taken_as_resolved": "27%"}, "mean bond length": {"bar": "missed, with an error in a change of 2.7% among films, against a bar of 2% and 22% for predicting no change", "least_change_taken_as_resolved": "4%"}, "mean coordination number": {"bar": "missed, with an error in a change of 13% (15% among films), against a bar of 10% and 69% for predicting no change", "least_change_taken_as_resolved": "17%"}}, "failed": {"refractive index": "an error in a change of 76%, against a bar of 3.5% and 18% for predicting no change"}}, "atoms_in_the_cell": {"B": 9, "C": 91, "H": 7}, "density_g_per_cm3": 3.199, "youngs_modulus_gpa": 783.87, "mean_coordination": 3.84, "mean_bond_length_angstrom": 1.528, "formation_energy_ev_per_atom": 0.447, "pressure_gpa": 23.391, "bulk_modulus_gpa": 402.017, "shear_modulus_gpa": 333.554, "failures": [], "structure_from_the_learned_potential": {"cubic_cell_side_angstrom": 8.534, "positions_angstrom": {"B": [[3.102, 1.009, 3.529], [7.103, 0.995, 0.917], [0.166, 3.329, 3.399], [4.546, 3.844, 2.835], [8.023, 6.201, 5.15], [1.003, 3.284, 5.916], [2.994, 5.718, 8.493], [4.48, 1.432, 8.302], [2.488, 0.959, 1.866]], "C": [[6.569, 2.008, 2.043], [1.072, 7.549, 0.937], [2.358, 2.877, 6.655], [0.95, 4.024, 4.532], [6.773, 0.102, 3.692], [4.786, 3.851, 4.374], [5.088, 2.134, 7.03], [6.493, 7.807, 7.344], [2.797, 7.203, 2.742], [2.139, 7.287, 8.488], [6.204, 4.041, 0.661], [1.975, 6.182, 5.049], [5.073, 2.348, 2.253], [4.788, 3.667, 7.134], [0.9, 5.712, 2.802], [2.39, 3.341, 4.159], [7.226, 2.177, 5.765], [5.586, 6.426, 2.173], [1.646, 8.256, 7.353], [5.916, 7.55, 1.139], [4.506, 5.328, 2.14], [1.815, 5.699, 6.426], [7.299, 8.008, 1.358], [6.796, 5.234, 7.258], [4.315, 2.439, 0.981], [6.935, 6.251, 2.934], [6.578, 2.211, 4.571], [6.162, 8.252, 6.074], [1.155, 0.548, 1.001], [2.881, 2.507, 1.606], [7.9, 3.996, 2.358], [4.616, 1.476, 3.375], [4.802, 0.061, 5.724], [3.231, 5.774, 2.87], [3.879, 7.968, 6.674], [7.555, 7.722, 2.816], [1.952, 3.101, 0.654], [2.123, 7.763, 4.991], [2.571, 8.524, 6.248], [2.288, 1.866, 4.512], [5.898, 4.516, 6.401], [8.205, 7.153, 0.495], [6.522, 1.952, 6.956], [6.917, 3.374, 1.668], [5.305, 0.053, 3.421], [4.253, 8.383, 8.053], [6.879, 5.09, 0.071], [1.981, 4.632, 0.748], [0.67, 4.941, 0.0], [7.851, 7.313, 7.571], [0.708, 5.431, 7.136], [3.427, 3.995, 6.489], [8.074, 5.407, 2.19], [7.194, 1.588, 3.391], [0.207, 8.192, 6.837], [0.833, 0.859, 2.395], [4.808, 3.822, 0.192], [4.112, 6.463, 6.475], [4.477, 6.258, 5.013], [2.144, 2.286, 7.976], [8.387, 7.866, 5.411], [7.938, 5.946, 6.722], [6.834, 5.557, 4.31], [0.849, 8.372, 4.528], [4.472, 1.579, 5.77], [0.082, 1.129, 7.227], [4.515, 7.807, 4.467], [0.507, 8.083, 3.085], [2.831, 3.541, 2.732], [0.853, 1.367, 4.647], [0.126, 1.975, 5.943], [1.332, 7.097, 2.391], [8.071, 5.679, 0.734], [0.177, 1.805, 3.362], [3.329, 7.825, 0.437], [3.096, 5.432, 6.988], [1.286, 1.057, 8.106], [5.553, 5.12, 4.986], [4.986, 7.885, 2.189], [0.825, 5.556, 4.34], [4.154, 5.072, 0.733], [5.581, 7.88, 8.338], [7.449, 1.65, 8.027], [7.086, 8.229, 5.078], [2.125, 4.865, 2.26], [3.438, 4.141, 4.922], [3.257, 5.58, 4.44], [2.924, 1.6, 5.832], [3.112, 8.03, 3.973], [3.55, 8.008, 1.784], [5.109, 2.306, 4.588]], "H": [[0.224, 3.952, 8.411], [4.99, 6.27, 7.06], [7.281, 4.579, 4.142], [3.125, 1.793, 8.12], [6.629, 3.791, 6.031], [7.83, 2.642, 8.333], [0.952, 2.892, 1.05]]}}, "structure_relaxed_by_dft": {"cubic_cell_side_angstrom": 8.534, "positions_angstrom": {"B": [[3.093, 1.005, 3.517], [7.113, 0.986, 0.898], [0.182, 3.327, 3.403], [4.555, 3.842, 2.823], [7.998, 6.163, 5.148], [0.992, 3.334, 5.939], [2.998, 5.688, 8.478], [4.434, 1.441, 8.271], [2.492, 0.968, 1.857]], "C": [[6.581, 1.994, 2.007], [1.084, 7.542, 0.946], [2.358, 2.883, 6.644], [0.954, 4.029, 4.519], [6.779, 0.124, 3.69], [4.785, 3.836, 4.363], [5.039, 2.108, 7.005], [6.49, 7.786, 7.389], [2.809, 7.202, 2.763], [2.142, 7.303, 8.483], [6.204, 4.066, 0.675], [1.979, 6.189, 5.054], [5.089, 2.331, 2.221], [4.818, 3.633, 7.135], [0.901, 5.711, 2.807], [2.378, 3.353, 4.152], [7.216, 2.179, 5.7], [5.599, 6.417, 2.179], [1.644, 8.283, 7.359], [5.928, 7.522, 1.154], [4.519, 5.321, 2.134], [1.813, 5.689, 6.426], [7.303, 8.007, 1.359], [6.784, 5.232, 7.257], [4.312, 2.433, 0.958], [6.948, 6.245, 2.944], [6.568, 2.234, 4.528], [6.206, 0.068, 6.217], [1.161, 0.564, 1.009], [2.892, 2.508, 1.602], [7.898, 3.994, 2.357], [4.616, 1.464, 3.361], [4.793, 0.098, 5.743], [3.234, 5.776, 2.864], [3.886, 7.979, 6.687], [7.559, 7.724, 2.831], [1.974, 3.114, 0.644], [2.129, 7.769, 5.007], [2.571, 0.01, 6.256], [2.279, 1.868, 4.497], [5.919, 4.478, 6.412], [8.218, 7.151, 0.501], [6.435, 1.612, 6.836], [6.945, 3.364, 1.654], [5.315, 0.052, 3.43], [4.266, 8.386, 8.071], [6.868, 5.111, 0.088], [1.991, 4.647, 0.743], [0.655, 4.914, 0.003], [7.861, 7.306, 7.576], [0.694, 5.361, 7.116], [3.439, 3.991, 6.487], [8.07, 5.415, 2.197], [7.198, 1.59, 3.356], [0.199, 8.224, 6.861], [0.818, 0.853, 2.399], [4.811, 3.821, 0.174], [4.112, 6.462, 6.473], [4.496, 6.255, 5.022], [2.139, 2.304, 7.97], [8.371, 7.974, 5.44], [7.93, 5.959, 6.721], [6.836, 5.532, 4.318], [0.862, 8.377, 4.533], [4.416, 1.589, 5.746], [0.067, 1.164, 7.246], [4.551, 7.812, 4.498], [0.509, 8.08, 3.095], [2.847, 3.545, 2.725], [0.856, 1.389, 4.646], [0.115, 2.014, 5.947], [1.34, 7.095, 2.398], [8.078, 5.681, 0.741], [0.179, 1.811, 3.36], [3.321, 7.849, 0.454], [3.101, 5.415, 6.984], [1.282, 1.079, 8.111], [5.563, 5.077, 4.988], [5.0, 7.861, 2.204], [0.818, 5.582, 4.337], [4.151, 5.066, 0.716], [5.574, 7.801, 8.344], [7.387, 1.615, 7.993], [7.111, 8.341, 5.106], [2.131, 4.869, 2.264], [3.442, 4.141, 4.919], [3.268, 5.584, 4.44], [2.895, 1.61, 5.814], [3.132, 8.03, 3.997], [3.569, 7.987, 1.802], [5.082, 2.298, 4.564]], "H": [[0.209, 3.923, 8.472], [4.989, 6.267, 7.062], [7.275, 4.55, 4.142], [3.122, 1.776, 8.115], [6.687, 3.719, 6.053], [7.565, 2.684, 8.169], [0.978, 2.894, 1.048]]}}, "run_times": ["melt and quenches on learned NEPs in LAMMPS, and an anneal on PET-MAD-S 1.6, 6 runs (101 to 107 atoms): 6,549 to 6,856 s each on 4 vCPUs (AMD EPYC).", "r²SCAN+rVV10 relaxation in VASP, 6 runs (101 to 107 atoms): 243 to 793 s each on 16 vCPUs (AMD EPYC, Intel Xeon).", "r²SCAN response to a field in VASP, 4 runs (101 to 102 atoms): 374 to 1,227 s each on 16 vCPUs (AMD EPYC, Intel Xeon).", "r²SCAN+rVV10 force constants in VASP, 2 runs (101 to 102 atoms): 456 to 496 s each on 16 vCPUs (AMD EPYC).", "r²SCAN+rVV10 elastic constants in VASP, 5 runs (101 to 107 atoms): 485 to 866 s each on 16 vCPUs (AMD EPYC, Intel Xeon).", "HSE06 levels in VASP, 4 runs (101 to 102 atoms): 43 to 85 s each on 16 vCPUs (AMD EPYC, Intel Xeon).", "r²SCAN optical spectrum in VASP, 4 runs (101 to 102 atoms): 158 to 276 s each on 16 vCPUs (AMD EPYC, Intel Xeon).", "r²SCAN+rVV10 force constants in VASP, with no result, 2 runs: 312 to 331 s each on 16 vCPUs (Intel Xeon).", "r²SCAN+rVV10 elastic constants in VASP, with no result: 475 s on 16 vCPUs (AMD EPYC)."]}